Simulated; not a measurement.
{"material": "amorphous SiO₂/largely crystalline HfO₂ with an oxide layer of 75% P and 25% Al", "family": "dipole layers between amorphous silica and largely crystalline hafnia", "design": {"dopant": "P", "codopant": "Al", "share": 25}, "added_cations_1e14_per_cm2": {"Al": 1.81, "P": 5.44}, "method": "Learned potentials made this structure. NEP89 quenched the two films, and PET-MAD relaxed them, and then, with every mass set to 25 u, melted the middle of the stack at 5000 K, held it at 3200 K for 4.5 ps, cooled it to 1400 K in 9 ps and then to 100 K, and relaxed it. r²SCAN at 500 eV (PAW, Γ point, dipole correction) then relaxed it for up to 12 steps, towards 0.12 eV/Å. Atoms tagged 0 stayed where the potentials put them, and those tagged 2 moved as one body. The undoped stacks' and crystalline oxides' values were calculated beforehand in the DFT code, with the same PAW files. A threshold shift is the vacuum step of a blank, which is the same stack with a layer of HfO₂, less this stack's. In trials with P alone, no chain of bonds joined the silica to the hafnia in 3 of 16 cells. The shift of such a cell is that of two separate faces with the oxide between them, and not of a bonded gate stack.", "check_against_measurements": "This method missed its check: for six elements, differences between mean shifts were 0.32 V off, where 0.25 was allowed and predicting no change gives 0.44. That supports a large change's direction, and not its size. The other quantities are unchecked. Measured with Al alone, in other stacks: +40 mV for each 10¹⁴/cm² (Suarez-Segovia et al., IEEE Electron Device Letters), and +0.12 V for 0.56 nm of its oxide (Zheng et al., IEEE Transactions on Electron Devices, 2022). No measured shift was compared for P.", "limits": "There is no silicon channel, gate metal or fixed charge, and the layer was put at the interface by hand. The potentials have no explicit long-range electrostatics. PET-MAD's energies favour large dipoles more than r²SCAN's do, so it probably exaggerates differences between layers. The slab's free faces can set its gap. The melt's height is fixed by an assumed volume for each oxide, which the added thickness mostly repeats.", "note": "This is one small glass. Its step scatters from glass to glass by 0.6 to 1.2 V, depending on the layer, so only the mean of many is a prediction. A state's shares are as the DFT code divides it among the atoms, and another division would give other shares.", "zero_of_the_shifts": "The blank only adds HfO₂ to HfO₂, which should shift nothing, yet its vacuum step lies 0.26 ± 0.05 V from that of the stack with no layer, for an unknown cause. So the zero of these shifts is unsure by about that much, and those from the blank were mostly more negative than the measured ones.", "threshold_shift_of_all_cells_V": {"mean": -0.291, "standard_error": 0.093, "cells": 126, "mean_from_the_stack_with_no_layer": -0.027}, "r2SCAN": {"vacuum_step_hafnia_less_silica_eV": -1.719, "slab_gap_eV": 4.361, "highest_filled_state_shares": {"Si": 0.04, "O": 0.95, "Hf": 0.0, "P": 0.01, "Al": 0.0}, "lowest_empty_state_shares": {"Si": 0.0, "O": 0.39, "Hf": 0.61, "P": 0.0, "Al": 0.0}, "threshold_shift_V": -0.373, "largest_force_left_eV_per_angstrom": 0.079, "dopants": {"Al": {"effective_coordination_number": 3.96, "oxygen_bond_angstrom": 1.757, "share_of_its_oxygens_on_Si": 0.12, "share_of_its_oxygens_on_Hf": 0.38}, "P": {"effective_coordination_number": 3.92, "oxygen_bond_angstrom": 1.536, "share_of_its_oxygens_on_Si": 0.17, "share_of_its_oxygens_on_Hf": 0.57}}, "Si_O_Si_bridges": 46, "oxygens_on_one_Si": 5, "O_O_bonds": 0}, "structure_from_the_learned_potentials": {"cell_angstrom": [10.5, 10.5, 30.0], "elements": "Si O Si Si Si O O O O Si O O Si O O O O O Si O O Si O O Si Si O Si O Si O O O O Si O O Si O Si O O O Si Si O Si Si Si O Si O O O Si O O O O O O O O Si O O O O O Si O O O Hf Hf Hf Hf Hf Hf O Hf O Hf O O O O O Hf Hf O O O O Hf O O O Hf O O O O O Hf O O O O Hf Hf Hf Hf O O O O O O O O Hf O Hf O O O Hf O O O O Hf O O O O Hf O Hf O O Hf O O O P P O P O O O O O O P O O O O O P O O Al Al O O P", "tags": "11110110001110111110001100100110001001000111100100111100011001000011011112122121111121212221122221111212121121221211221111211221112211222222122211111111111111111111111111", "positions_angstrom": [[7.545, 8.888, 12.027], [8.594, 10.102, 11.981], [7.326, 6.361, 13.798], [2.344, 7.366, 9.526], [8.864, 7.868, 6.438], [10.088, 2.044, 11.915], [1.646, 6.124, 10.281], [5.533, 2.681, 6.775], [7.373, 4.471, 6.135], [2.384, 2.802, 8.991], [3.4, 9.135, 12.765], [9.224, 3.618, 10.265], [5.075, 4.975, 12.001], [10.433, 10.126, 8.666], [4.586, 10.014, 10.51], [8.683, 1.07, 9.884], [9.832, 7.309, 10.253], [3.192, 1.64, 9.776], [8.362, 7.32, 9.519], [9.747, 3.645, 5.486], [7.304, 3.575, 8.579], [9.928, 2.061, 5.866], [6.197, 5.971, 12.695], [1.0, 10.023, 12.683], [4.35, 5.27, 8.895], [6.373, 3.944, 7.286], [2.322, 8.653, 10.536], [0.784, 9.171, 7.654], [3.167, 4.187, 8.776], [0.366, 6.465, 11.212], [1.678, 3.485, 12.166], [6.188, 0.344, 5.756], [8.029, 0.079, 7.602], [1.421, 7.861, 8.339], [0.16, 3.449, 11.158], [2.064, 2.247, 7.527], [4.922, 0.519, 8.109], [5.895, 2.047, 11.905], [10.311, 8.581, 6.517], [8.949, 4.845, 6.268], [3.718, 6.763, 8.974], [0.951, 7.503, 12.359], [7.982, 7.934, 13.416], [8.534, 4.44, 9.126], [4.6, 0.876, 9.634], [1.906, 10.106, 6.971], [2.13, 1.106, 6.394], [8.769, 1.193, 11.495], [5.07, 1.144, 6.609], [5.334, 5.141, 7.626], [4.676, 9.932, 12.129], [6.038, 9.162, 12.517], [5.69, 1.873, 10.303], [7.835, 5.813, 9.644], [7.746, 10.481, 5.996], [3.649, 1.097, 5.81], [9.071, 6.394, 5.763], [5.051, 5.118, 10.392], [5.476, 3.491, 12.445], [9.815, 1.931, 7.495], [0.899, 1.515, 5.395], [4.91, 0.96, 12.651], [9.45, 4.824, 7.825], [9.256, 0.728, 8.434], [8.181, 7.773, 7.923], [7.981, 8.925, 5.556], [3.526, 5.175, 12.584], [7.462, 1.859, 12.185], [8.751, 1.072, 5.279], [1.935, 8.781, 12.102], [7.474, 8.201, 10.569], [1.051, 3.107, 9.816], [10.4, 5.715, 16.171], [7.119, 9.171, 24.292], [3.713, 10.357, 20.595], [8.869, 6.587, 23.193], [5.367, 1.335, 23.191], [3.46, 5.137, 20.583], [5.367, 6.584, 23.194], [1.923, 9.217, 20.852], [8.77, 7.754, 18.862], [7.15, 0.822, 18.547], [1.538, 2.596, 15.572], [0.166, 8.483, 19.174], [1.866, 10.466, 24.662], [1.795, 6.371, 20.976], [0.122, 5.178, 22.714], [3.798, 6.666, 19.405], [0.118, 9.174, 24.293], [1.867, 6.585, 23.198], [0.114, 10.428, 22.709], [1.923, 1.219, 21.018], [3.711, 1.291, 19.188], [3.616, 10.423, 22.707], [0.118, 3.922, 24.295], [7.119, 2.448, 22.903], [1.865, 2.772, 24.718], [6.92, 8.94, 18.03], [5.279, 7.915, 18.893], [3.517, 9.101, 18.854], [8.565, 9.254, 20.17], [8.869, 8.023, 24.72], [7.665, 10.378, 16.162], [5.367, 10.464, 24.663], [8.863, 8.98, 15.255], [0.119, 7.704, 22.903], [2.861, 3.401, 14.326], [5.354, 5.725, 21.136], [8.866, 10.464, 24.667], [7.14, 0.208, 20.584], [8.869, 1.336, 23.192], [3.618, 9.171, 24.291], [0.03, 10.233, 20.494], [1.868, 8.025, 24.721], [5.4, 1.141, 21.141], [4.952, 7.477, 16.887], [7.12, 10.421, 22.707], [3.617, 7.698, 22.905], [8.907, 1.038, 21.117], [9.041, 8.039, 16.894], [2.604, 1.824, 17.113], [7.257, 5.183, 20.574], [0.117, 2.456, 22.9], [2.045, 7.815, 19.396], [5.555, 9.216, 20.42], [7.119, 7.698, 22.904], [8.865, 5.214, 24.664], [1.85, 2.184, 19.14], [8.82, 3.874, 20.679], [0.359, 0.954, 18.971], [5.368, 2.772, 24.717], [3.614, 5.171, 22.711], [10.404, 4.922, 20.657], [8.956, 6.45, 20.959], [7.115, 5.172, 22.709], [3.617, 2.449, 22.903], [5.366, 5.213, 24.667], [3.616, 3.92, 24.294], [8.869, 2.772, 24.72], [1.865, 1.337, 23.189], [7.005, 6.716, 19.222], [5.368, 8.023, 24.718], [7.118, 3.92, 24.292], [1.868, 5.215, 24.674], [1.68, 3.898, 20.249], [9.571, 0.233, 14.294], [6.783, 10.36, 17.417], [2.339, 4.366, 13.226], [6.527, 3.903, 19.116], [0.519, 10.258, 14.158], [1.493, 0.73, 14.802], [10.374, 3.278, 14.936], [1.686, 6.364, 17.848], [10.014, 5.618, 18.656], [5.771, 5.178, 17.164], [1.357, 5.328, 13.889], [5.4, 3.967, 18.103], [6.603, 6.61, 15.261], [8.642, 5.51, 13.992], [10.348, 5.055, 11.761], [0.408, 8.89, 14.885], [5.308, 0.066, 17.01], [5.244, 6.252, 16.046], [1.064, 3.898, 17.476], [4.221, 5.681, 15.184], [10.203, 4.96, 14.571], [4.25, 1.367, 17.525], [5.296, 2.751, 17.205], [4.064, 4.104, 18.86], [0.576, 5.39, 17.489]]}, "structure_after_r2SCAN": {"cell_angstrom": [10.5, 10.5, 30.0], "elements": "Si O Si Si Si O O O O Si O O Si O O O O O Si O O Si O O Si Si O Si O Si O O O O Si O O Si O Si O O O Si Si O Si Si Si O Si O O O Si O O O O O O O O Si O O O O O Si O O O Hf Hf Hf Hf Hf Hf O Hf O Hf O O O O O Hf Hf O O O O Hf O O O Hf O O O O O Hf O O O O Hf Hf Hf Hf O O O O O O O O Hf O Hf O O O Hf O O O O Hf O O O O Hf O Hf O O Hf O O O P P O P O O O O O O P O O O O O P O O Al Al O O P", "tags": "11110110001110111110001100100110001001000111100100111100011001000011011112122121111121212221122221111212121121221211221111211221112211222222122211111111111111111111111111", "positions_angstrom": [[7.61, 8.917, 11.974], [8.683, 10.117, 11.994], [7.462, 6.356, 13.67], [2.355, 7.37, 9.514], [8.864, 7.868, 6.438], [10.142, 2.091, 11.896], [1.648, 6.145, 10.285], [5.533, 2.681, 6.775], [7.373, 4.471, 6.135], [2.384, 2.802, 8.991], [3.483, 9.088, 12.753], [9.238, 3.697, 10.286], [5.2, 4.993, 11.922], [10.433, 10.126, 8.666], [4.626, 10.032, 10.528], [8.708, 1.097, 9.889], [9.82, 7.298, 10.245], [3.209, 1.656, 9.782], [8.358, 7.327, 9.501], [9.747, 3.645, 5.486], [7.304, 3.575, 8.579], [9.928, 2.061, 5.866], [6.324, 5.998, 12.571], [1.182, 10.168, 12.526], [4.35, 5.27, 8.895], [6.373, 3.944, 7.286], [2.394, 8.661, 10.502], [0.784, 9.171, 7.654], [3.167, 4.187, 8.776], [0.375, 6.503, 11.21], [1.792, 3.572, 12.027], [6.188, 0.344, 5.756], [8.029, 0.079, 7.602], [1.421, 7.861, 8.339], [0.196, 3.487, 11.128], [2.064, 2.247, 7.527], [4.922, 0.519, 8.109], [5.943, 2.048, 11.91], [10.311, 8.581, 6.517], [8.949, 4.845, 6.268], [3.718, 6.763, 8.974], [0.944, 7.596, 12.315], [8.125, 7.918, 13.276], [8.523, 4.46, 9.122], [4.618, 0.887, 9.64], [1.906, 10.106, 6.971], [2.13, 1.106, 6.394], [8.828, 1.219, 11.499], [5.07, 1.144, 6.609], [5.334, 5.141, 7.626], [4.741, 9.935, 12.144], [6.124, 9.186, 12.514], [5.72, 1.871, 10.311], [7.812, 5.831, 9.636], [7.746, 10.481, 5.996], [3.649, 1.097, 5.81], [9.071, 6.394, 5.763], [5.146, 5.098, 10.32], [5.553, 3.514, 12.418], [9.815, 1.931, 7.495], [0.899, 1.515, 5.395], [4.965, 0.965, 12.674], [9.45, 4.824, 7.825], [9.256, 0.728, 8.434], [8.181, 7.773, 7.923], [7.981, 8.925, 5.556], [3.656, 5.274, 12.446], [7.509, 1.85, 12.194], [8.751, 1.072, 5.279], [2.011, 8.814, 12.06], [7.492, 8.274, 10.505], [1.022, 3.1, 9.763], [10.547, 5.807, 15.9], [7.55, 9.327, 23.977], [4.168, 10.384, 20.311], [9.3, 6.743, 22.878], [5.798, 1.491, 22.876], [3.824, 5.236, 20.295], [5.798, 6.741, 22.88], [2.314, 9.34, 20.517], [9.21, 7.862, 18.572], [7.435, 0.821, 18.22], [1.772, 2.744, 15.424], [0.581, 8.661, 18.832], [2.297, 10.622, 24.347], [2.195, 6.515, 20.67], [0.553, 5.334, 22.399], [4.047, 6.579, 18.945], [0.549, 9.33, 23.978], [2.298, 6.741, 22.883], [0.546, 10.584, 22.394], [2.378, 1.359, 20.743], [4.099, 1.242, 18.865], [4.047, 10.579, 22.392], [0.549, 4.078, 23.98], [7.55, 2.604, 22.588], [2.296, 2.928, 24.404], [7.184, 8.933, 17.835], [5.734, 7.743, 18.89], [4.044, 9.056, 18.691], [8.987, 9.35, 19.892], [9.3, 8.179, 24.405], [7.874, 10.316, 15.872], [5.798, 10.62, 24.349], [9.149, 9.038, 14.978], [0.55, 7.86, 22.588], [3.069, 3.477, 14.132], [5.776, 6.173, 20.699], [9.297, 10.62, 24.353], [7.549, 0.29, 20.269], [9.3, 1.492, 22.878], [4.049, 9.327, 23.976], [0.439, 10.362, 20.172], [2.299, 8.181, 24.407], [5.822, 1.251, 20.82], [5.273, 7.491, 16.83], [7.551, 10.577, 22.392], [4.048, 7.854, 22.591], [9.309, 1.159, 20.794], [9.376, 8.157, 16.619], [2.974, 1.98, 16.874], [7.717, 5.263, 20.289], [0.548, 2.612, 22.585], [2.439, 7.919, 19.041], [6.0, 9.233, 20.268], [7.55, 7.854, 22.589], [9.296, 5.37, 24.35], [2.325, 2.284, 18.914], [9.275, 3.996, 20.373], [0.8, 1.11, 18.68], [5.799, 2.928, 24.402], [4.045, 5.327, 22.396], [10.841, 5.068, 20.357], [9.38, 6.57, 20.693], [7.546, 5.328, 22.394], [4.048, 2.605, 22.589], [5.797, 5.369, 24.352], [4.047, 4.076, 23.98], [9.3, 2.928, 24.406], [2.296, 1.493, 22.874], [7.558, 6.672, 18.856], [5.799, 8.179, 24.403], [7.549, 4.076, 23.978], [2.299, 5.371, 24.359], [2.09, 4.033, 19.986], [9.848, 0.384, 14.217], [7.02, 10.309, 17.147], [2.488, 4.443, 13.072], [6.876, 3.905, 18.972], [0.788, 10.413, 14.032], [1.794, 0.86, 14.644], [10.594, 3.322, 14.729], [1.962, 6.632, 17.366], [10.423, 5.817, 18.398], [6.039, 5.186, 17.069], [1.545, 5.415, 13.763], [5.758, 3.927, 17.943], [6.796, 6.602, 15.139], [8.758, 5.487, 13.836], [10.397, 5.085, 11.805], [0.72, 9.023, 14.71], [5.571, 0.047, 16.695], [5.471, 6.274, 15.972], [1.427, 4.125, 17.162], [4.419, 5.692, 15.151], [10.353, 4.984, 14.328], [4.587, 1.389, 17.2], [5.7, 2.744, 17.006], [4.424, 3.985, 18.73], [0.886, 5.594, 17.14]]}, "run_times": ["melt and quench of 2 cells with the learned potential PET-MAD, 64 runs (170 atoms): 2,314 to 6,516 s each on 4 vCPUs (AMD EPYC, Intel Xeon).", "r²SCAN relaxation, 128 runs (170 atoms): 113 to 1,440 s each on 16 vCPUs (AMD EPYC, Intel Xeon).", "HSE06 single point, 3 runs (170 atoms): 576 to 967 s each on 16 vCPUs (AMD EPYC, Intel Xeon)."]}